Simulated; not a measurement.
{"material": "amorphous In₂Ti₂O₇ on 4H-SiC", "family": "amorphous insulators on GaN and silicon carbide", "design": {"channel": "4H-SiC", "host": "Ti", "guest": "In", "share": 0.5, "nitrogen": 0}, "what": "one cell of amorphous In₂Ti₂O₇", "formula": "In20Ti20O70", "method": "Quenched from the melt with the learned potential PET-MAD, which also gave the vibrations, and relaxed with its cell in r²SCAN (our DFT code). The gap with vibrations is from one snapshot, so its difference from the gap at rest is noisy. A gap is at Γ. It passes over one filled level for every 20 anions, and up to as many empty ones that are spread over fewer than ten atoms. The optical permittivity is from r²SCAN in VASP.", "check_against_measurements": {"summary": "Barriers for holes were compared with 18 photoemission values from three groups, mostly of simple oxides on GaN. A change of insulator within one group's values was 0.63 eV off, against 1.03 eV for predicting no change, but among the metal oxides alone it was hardly better than predicting no change. Barriers for electrons failed the same check (1.6 eV off, no better than no change), and oxynitrides, the interface's own dipole and the other properties are unchecked.", "properties": {"barrier for holes": {"bar": "missed, with an error in a change of 0.63 eV, where 0.5 was allowed and predicting no change gives 1.03", "least_change_taken_as_resolved": "0.65 eV"}}, "failed": {"barrier for electrons": "an error in a change of 1.63 eV, against a bar of 0.50 and 1.60 for predicting no change"}}, "known_limit": "Against 12 measured cases on GaN and SiC, ten of this method's conduction edges were within about 0.8 eV, as often high as low. MgO's was about 3 eV too low, and that of an oxide of Al and Ti 1.5 eV too high. So a change in the barrier for electrons between insulators was no better than predicting none.", "caveats": ["By our own rule, a cell is partly crystallised if its cations' strongest Bragg peak is over half a perfect crystal's. Glassy ones have 0.15 to 0.4 of it, and some lie between.", "The hybrid's gaps of these glasses can miss those of real films by about 2 eV either way. Silica's is 9.9 eV against a measured 8.9 (Afanas'ev and Stesmans, 2000), and MgO's barriers on GaN are 2.3 eV for holes and 0.1 for electrons, against a measured 1.2 and 2.8 (Supardan and colleagues, 2019)."], "quench_ps": 15.0, "partly_crystallised": false, "density_g_cm3": 5.089, "optical_permittivity_zz": 4.527, "gap_ev": {"r2scan": 2.835, "hse06": 3.865, "dielectric_dependent_pbe0": 4.337, "dielectric_dependent_pbe0_with_vibrations": 4.225}, "cations": {"In": {"anions_around": 5.3, "median_bond_angstrom": 2.135}, "Ti": {"anions_around": 5.35, "median_bond_angstrom": 1.914}}, "largest_force_left_ev_angstrom": 0.042, "structure_from_learned_potential": {"lattice_angstrom": [[11.243, 0.0, 0.0], [0.0, 11.243, 0.0], [0.0, 0.0, 11.243]], "sites_fractional": [["In", 0.7879, 0.1935, 0.1864], ["O", 0.7754, 0.3333, 0.0366], ["O", 0.2107, 0.0644, 0.1196], ["In", 0.6327, 0.4515, 0.6091], ["O", 0.2493, 0.7983, 0.1388], ["O", 0.6201, 0.4104, 0.2167], ["O", 0.7769, 0.0279, 0.2778], ["Ti", 0.5833, 0.5647, 0.1612], ["O", 0.4897, 0.9651, 0.1895], ["O", 0.7331, 0.8092, 0.3383], ["O", 0.3217, 0.625, 0.4184], ["O", 0.1794, 0.8647, 0.8825], ["O", 0.6445, 0.1391, 0.0769], ["O", 0.8296, 0.156, 0.8237], ["Ti", 0.3003, 0.2562, 0.4388], ["In", 0.8803, 0.701, 0.2749], ["Ti", 0.8533, 0.4718, 0.0733], ["O", 0.1336, 0.6306, 0.9345], ["In", 0.5796, 0.7892, 0.6857], ["Ti", 0.7394, 0.4452, 0.3269], ["O", 0.4221, 0.6772, 0.9465], ["In", 0.4035, 0.9731, 0.481], ["In", 0.1786, 0.9184, 0.255], ["O", 0.9923, 0.5015, 0.1518], ["Ti", 0.4646, 0.1308, 0.2127], ["O", 0.584, 0.0254, 0.4553], ["O", 0.4016, 0.3454, 0.7372], ["O", 0.235, 0.8949, 0.4359], ["O", 0.5459, 0.1899, 0.8603], ["Ti", 0.1189, 0.2863, 0.6329], ["Ti", 0.1044, 0.1779, 0.1992], ["O", 0.2516, 0.3722, 0.555], ["O", 0.0368, 0.4261, 0.6178], ["O", 0.0704, 0.9323, 0.6609], ["In", 0.4249, 0.7989, 0.0878], ["In", 0.0723, 0.0343, 0.5001], ["O", 0.3874, 0.9352, 0.9659], ["Ti", 0.0939, 0.434, 0.2719], ["O", 0.1277, 0.285, 0.7949], ["O", 0.4595, 0.5887, 0.732], ["O", 0.0674, 0.0583, 0.9081], ["Ti", 0.0454, 0.9274, 0.8143], ["In", 0.5827, 0.3085, 0.0117], ["O", 0.3036, 0.0928, 0.846], ["O", 0.8786, 0.6211, 0.6786], ["In", 0.1484, 0.4555, 0.8754], ["In", 0.9768, 0.2209, 0.9211], ["Ti", 0.4204, 0.5185, 0.3672], ["Ti", 0.4239, 0.968, 0.8015], ["O", 0.9646, 0.4069, 0.9148], ["In", 0.8326, 0.4882, 0.7981], ["O", 0.6463, 0.4599, 0.7961], ["O", 0.744, 0.9241, 0.0147], ["Ti", 0.5496, 0.5895, 0.8672], ["Ti", 0.2366, 0.0131, 0.9612], ["In", 0.8983, 0.8043, 0.626], ["O", 0.586, 0.1933, 0.2961], ["Ti", 0.7607, 0.9791, 0.4394], ["O", 0.904, 0.8454, 0.8152], ["O", 0.9298, 0.7549, 0.101], ["O", 0.5866, 0.9509, 0.7979], ["O", 0.7667, 0.5688, 0.1874], ["O", 0.0286, 0.6942, 0.5491], ["O", 0.353, 0.114, 0.3336], ["O", 0.4478, 0.2302, 0.5124], ["O", 0.8176, 0.4047, 0.6296], ["O", 0.4995, 0.8055, 0.496], ["O", 0.0635, 0.758, 0.2878], ["O", 0.5797, 0.5982, 0.3481], ["O", 0.1728, 0.3126, 0.1279], ["O", 0.7232, 0.8537, 0.5722], ["O", 0.8517, 0.3455, 0.2736], ["Ti", 0.3547, 0.4731, 0.653], ["O", 0.3871, 0.8274, 0.733], ["O", 0.6541, 0.7116, 0.8424], ["Ti", 0.6033, 0.1946, 0.4609], ["Ti", 0.4819, 0.208, 0.7095], ["O", 0.8222, 0.5811, 0.9573], ["O", 0.3054, 0.4394, 0.9767], ["O", 0.8319, 0.5702, 0.4158], ["O", 0.2089, 0.1559, 0.5371], ["O", 0.7702, 0.1356, 0.4902], ["O", 0.0715, 0.0536, 0.3122], ["O", 0.2303, 0.5539, 0.7285], ["O", 0.4243, 0.5419, 0.1907], ["O", 0.4247, 0.0574, 0.6557], ["O", 0.966, 0.1806, 0.1101], ["O", 0.4239, 0.2613, 0.1128], ["In", 0.6883, 0.0637, 0.9069], ["In", 0.8209, 0.22, 0.6475], ["O", 0.627, 0.2388, 0.6417], ["O", 0.5938, 0.7361, 0.1314], ["O", 0.5713, 0.4959, 0.0088], ["O", 0.4645, 0.4746, 0.5261], ["In", 0.1638, 0.7021, 0.4328], ["O", 0.6497, 0.6369, 0.5821], ["In", 0.6684, 0.9101, 0.181], ["In", 0.1056, 0.6721, 0.1101], ["Ti", 0.9489, 0.5407, 0.5461], ["In", 0.2782, 0.7029, 0.8343], ["O", 0.9134, 0.9344, 0.4816], ["O", 0.0632, 0.5225, 0.4003], ["O", 0.995, 0.1805, 0.6032], ["O", 0.6677, 0.3591, 0.4462], ["In", 0.8092, 0.7647, 0.956], ["O", 0.3448, 0.374, 0.3263], ["O", 0.2062, 0.5273, 0.2008], ["Ti", 0.315, 0.4057, 0.1264], ["Ti", 0.628, 0.722, 0.4492], ["O", 0.1203, 0.2785, 0.3378]]}, "structure_after_r2scan": {"lattice_angstrom": [[11.401, -0.148, -0.009], [-0.148, 11.087, -0.152], [-0.009, -0.152, 11.295]], "sites_fractional": [["In", 0.7887, 0.1926, 0.1839], ["O", 0.7784, 0.3334, 0.0314], ["O", 0.2131, 0.0618, 0.122], ["In", 0.6372, 0.4518, 0.6058], ["O", 0.2543, 0.7915, 0.1451], ["O", 0.6237, 0.4062, 0.209], ["O", 0.7728, 0.0305, 0.2783], ["Ti", 0.5802, 0.5656, 0.1635], ["O", 0.4864, 0.9625, 0.1876], ["O", 0.7295, 0.8109, 0.3383], ["O", 0.3193, 0.6186, 0.4226], ["O", 0.1745, 0.8693, 0.8789], ["O", 0.6444, 0.1378, 0.0781], ["O", 0.8315, 0.1506, 0.8204], ["Ti", 0.3133, 0.2526, 0.4493], ["In", 0.8821, 0.7105, 0.2767], ["Ti", 0.848, 0.4779, 0.0725], ["O", 0.1381, 0.6322, 0.9389], ["In", 0.5763, 0.7839, 0.6894], ["Ti", 0.7383, 0.4483, 0.3245], ["O", 0.4244, 0.676, 0.9414], ["In", 0.4067, 0.9649, 0.4886], ["In", 0.1956, 0.9214, 0.2596], ["O", 0.9886, 0.5064, 0.1487], ["Ti", 0.4541, 0.127, 0.2164], ["O", 0.5843, 0.0206, 0.4539], ["O", 0.4155, 0.3542, 0.739], ["O", 0.2408, 0.8881, 0.439], ["O", 0.5505, 0.1913, 0.8624], ["Ti", 0.1188, 0.2918, 0.6297], ["Ti", 0.0936, 0.1707, 0.1975], ["O", 0.2582, 0.3723, 0.5609], ["O", 0.0412, 0.4334, 0.618], ["O", 0.0653, 0.9377, 0.6567], ["In", 0.423, 0.7986, 0.0845], ["In", 0.067, 0.0346, 0.4955], ["O", 0.3803, 0.9334, 0.9653], ["Ti", 0.082, 0.4312, 0.267], ["O", 0.1293, 0.2866, 0.7888], ["O", 0.4721, 0.5988, 0.7257], ["O", 0.0725, 0.0674, 0.9076], ["Ti", 0.0456, 0.9344, 0.8108], ["In", 0.5815, 0.3077, 0.0247], ["O", 0.3093, 0.0987, 0.8502], ["O", 0.8812, 0.6243, 0.6778], ["In", 0.1508, 0.4567, 0.8743], ["In", 0.974, 0.2233, 0.9225], ["Ti", 0.4176, 0.5143, 0.3695], ["Ti", 0.4234, 0.9711, 0.8055], ["O", 0.9658, 0.4094, 0.9099], ["In", 0.8367, 0.4902, 0.7958], ["O", 0.651, 0.4655, 0.7911], ["O", 0.7413, 0.9255, 0.0161], ["Ti", 0.5562, 0.5902, 0.8671], ["Ti", 0.2363, 0.0189, 0.9606], ["In", 0.895, 0.8065, 0.6241], ["O", 0.5761, 0.1897, 0.2981], ["Ti", 0.7594, 0.9765, 0.439], ["O", 0.9041, 0.8519, 0.815], ["O", 0.9326, 0.7603, 0.1035], ["O", 0.5832, 0.9485, 0.8011], ["O", 0.7637, 0.5752, 0.1874], ["O", 0.0261, 0.6971, 0.5457], ["O", 0.349, 0.1023, 0.3399], ["O", 0.4544, 0.2269, 0.5178], ["O", 0.8216, 0.4059, 0.6246], ["O", 0.4993, 0.7985, 0.5031], ["O", 0.0666, 0.7567, 0.2892], ["O", 0.5784, 0.5951, 0.3472], ["O", 0.1659, 0.3026, 0.1232], ["O", 0.7215, 0.8582, 0.5733], ["O", 0.8497, 0.3511, 0.2701], ["Ti", 0.3641, 0.4786, 0.6556], ["O", 0.3819, 0.8302, 0.7321], ["O", 0.658, 0.7154, 0.8467], ["Ti", 0.6076, 0.1909, 0.46], ["Ti", 0.4893, 0.2117, 0.7137], ["O", 0.8235, 0.5842, 0.9555], ["O", 0.3019, 0.4328, 0.9788], ["O", 0.8324, 0.5746, 0.4125], ["O", 0.2048, 0.1584, 0.5311], ["O", 0.7696, 0.1381, 0.4874], ["O", 0.0728, 0.0438, 0.3091], ["O", 0.2407, 0.5543, 0.7333], ["O", 0.4246, 0.5289, 0.1936], ["O", 0.4269, 0.0588, 0.6594], ["O", 0.9578, 0.1716, 0.1061], ["O", 0.4198, 0.2561, 0.1152], ["In", 0.6896, 0.0643, 0.9075], ["In", 0.8242, 0.2195, 0.6477], ["O", 0.6321, 0.2386, 0.6414], ["O", 0.5866, 0.7352, 0.135], ["O", 0.5734, 0.4974, 0.0076], ["O", 0.468, 0.4728, 0.5233], ["In", 0.1634, 0.6981, 0.4316], ["O", 0.6567, 0.6377, 0.5795], ["In", 0.664, 0.9116, 0.1808], ["In", 0.1044, 0.6722, 0.1138], ["Ti", 0.9487, 0.5406, 0.5447], ["In", 0.2777, 0.7104, 0.8391], ["O", 0.9091, 0.9317, 0.4771], ["O", 0.0596, 0.5201, 0.3995], ["O", 0.9941, 0.1828, 0.5986], ["O", 0.6679, 0.3592, 0.4416], ["In", 0.8173, 0.7704, 0.958], ["O", 0.3394, 0.3637, 0.3302], ["O", 0.2031, 0.5194, 0.2026], ["Ti", 0.3075, 0.3975, 0.126], ["Ti", 0.6293, 0.7231, 0.4513], ["O", 0.0875, 0.276, 0.3274]]}, "run_times": ["r²SCAN and HSE06 on the channel's crystal in our DFT code (8 atoms): 8 s on 16 vCPUs (Intel Xeon).", "melt, quench and vibrations of the glass with PET-MAD, 6 runs (110 atoms): 2,303 to 4,123 s each on 4 vCPUs (AMD EPYC).", "r²SCAN relaxation of the glass in our DFT code, 6 runs (110 atoms): 194 to 642 s each on 16 vCPUs (AMD EPYC).", "levels of the glass in our DFT code, once with HSE06 and twice with dielectric-dependent PBE0, 6 runs (110 atoms): 297 to 494 s each on 16 vCPUs (AMD EPYC).", "melt and quench of the insulator on the channel with PET-MAD, 10 runs (279 atoms): 996 to 2,407 s each on 16 vCPUs (AMD EPYC, Intel Xeon).", "r²SCAN relaxation of the stack in our DFT code, 10 runs (375 atoms): 235 to 937 s each on 16 vCPUs (Intel Xeon)."]}